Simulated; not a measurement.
{"formula": "Rb2RhU3O12", "space_group": "R-3m", "property": "magnetic ground state among collinear orders", "method": {"name": "r²SCAN", "program": "dft", "known_error": "On insulators without a U in our tests, it told rightly whether a magnet has a net moment or is an antiferromagnet in 124 of 135, missed measured ordered moments by 0.4 μB on average, and gave an order to 9 of 22 that really have none. Its competing phases and elements may have used any of our builds. Put on one zero, their energies agreed within 0.13 meV per atom in nine of ten, but about one magnetic run in fifty ended in another state."}, "notes": ["The moments are spins alone, and a site's is that within a sphere whose radius is about 0.4 of its atom's shortest bond. That holds only a third to three quarters of a 4d or 5d ion's spin.", "A label such as O1 counts that element's sites, in the structure's order.", "The values with spin–orbit coupling rest on a further run, with no atom moved and the spins started along c. All the others leave it out.", "The magnetic orders were compared without spin–orbit coupling, which is strong on Rh, and can change which is lowest."], "caution": "Some of these results are doubtful; see the notes after them.", "structure": {"cell": {"a": 7.861, "c": 17.864}, "sites": [["Rb", "6c", 0, 0, 0.3666], ["Rh", "3a", 0, 0, 0], ["U", "9d", 0.5, 0, 0.5], ["O", "18h", 0.1199, 0.8801, 0.9391], ["O", "18h", 0.1272, 0.8728, 0.196]], "relaxed_in": "r²SCAN", "starting_structure": "a calculated one from the Alexandria database"}, "values": {"magnetic_order": "antiferromagnetic", "kind_of_order_is_decided_in_this_method": true, "net_moment_μB_per_formula_unit": 0.0, "site_moments_μB": {"Rh": [0.5, -0.5], "O1": [0.06, -0.06, 0.0]}, "with_spin_orbit": {"sizes_of_spin_moments_μB": {"Rh": 0.49}}, "without_it_on_the_same_k_points": {"sizes_of_spin_moments_μB": {"Rh": 0.5}}, "list_of_orders_from_another_structure_or_filling": [{"order": "the ground state's order (spins opposed in none of the Rh–Rh pairs at 7.48 Å and half at 7.49 Å)", "energy_meV_per_magnetic_atom": -6.7}, {"order": "parallel spins", "energy_meV_per_magnetic_atom": 0}, {"order": "spins opposed in all of the Rh–Rh pairs at 7.48 Å and none at 7.49 Å", "energy_meV_per_magnetic_atom": 0.2}, {"order": "spins opposed in none of the Rh–Rh pairs at 7.48 Å and all at 7.49 Å", "energy_meV_per_magnetic_atom": 3.4}]}, "ground_state": {"method": "r²SCAN", "program": "dft", "energy_above_hull_meV_per_atom": 75}, "notes_on_the_results": {"notes": ["By their coarse meshes of k-points, the list's energies can be several meV off.", "The runs in the list of orders had another structure, spin state or filling of the orbitals than the ground state, so their energies don't measure the coupling of its spins.", "Spins are opposed in 1/3 of the Rh–Rh pairs at 7.49 Å and in 2/3 at 7.86 Å. The spins form alternating (101) layers, 6.4 Å apart. With its spins parallel, the net moment is 1.00 μB per formula unit, which counts the spin outside the spheres too.", "This is the lowest state found from 12 collinear starts. The list's distances and energies, per Rh, are from rougher runs with fewer k-points, on one structure close to the final one. With the two compared states relaxed and with the full k-points, this state lies 4.7 meV per Rh below parallel spins. The list leaves out further states, from +3.7 up.", "Parallel spins gain 31 meV per Rh on leaving the crystal's symmetry, under which the electrons share a degenerate level's orbitals equally. That comes from filling some of those orbitals rather than others, together with the distortion, and mostly from the filling if the atoms hardly move. The comparison of the orders allows for it.", "A distortion to a lower symmetry strains the crystal by up to 0.2% and shifts atoms by up to 0.05 Å, which is averaged out in the structure that is given. Before that averaging, Rh has 6 O (4 at 1.95 and 2 at 1.99 Å).", "The ground state's band edges weren't searched for again with spin–orbit coupling, so its gap with that may be too wide.", "Without a U, the gap in r²SCAN of a compound with moments on an open d shell can be several times too narrow."]}}